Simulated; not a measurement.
{"formula": "Sr2Ca3Pt2", "space_group": "C2/m", "property": "plasma frequency and Fermi velocity", "method": {"name": "r²SCAN", "program": "The DFT code and BoltzTraP2 26.3.1", "known_error": "In our tests on 28 metals, its plasma frequencies missed the measured ones by 13% in the median and were mostly too high, most of all in the magnets Fe and FeSn, at 1.7 and 2.6 times the measured."}, "notes": ["BoltzTraP2 interpolated the bands from 5545 irreducible k-points. The sums over the Fermi surface are at 300 K, without spin–orbit coupling. The plasma frequency is Drude's, unscreened. All electrons are taken to have one mean free path λ, which isn't calculated. Correlations that make electrons heavier are left out."], "structure": {"cell": {"a": 12.849, "b": 4.217, "c": 8.879, "beta": 114.11}, "sites": [["Sr", "4i", 0.3363, 0, 0.1934], ["Ca", "2a", 0, 0, 0], ["Ca", "4i", 0.1329, 0, 0.4292], ["Pt", "4i", 0.3314, 0, 0.7788]], "relaxed_in": "r²SCAN", "starting_structure": "a calculated one from the Alexandria database"}, "values": {"plasma_frequency_eV": 2.23, "rms_fermi_velocity_1e5_m_per_s": 4.04, "resistivity_times_mean_free_path_1e-16_ohm_m2": 42.1, "lowest_plasma_frequency_eV": 1.97, "highest_plasma_frequency_eV": 2.49, "resistivity_times_mean_free_path_along_best_axis_1e-16_ohm_m2": 35.0, "resistivity_times_mean_free_path_along_worst_axis_1e-16_ohm_m2": 49.9}, "ground_state": {"method": "r²SCAN", "program": "dft", "energy_above_hull_meV_per_atom": 37, "magnetic_order": "none"}, "notes_on_the_results": {"notes": ["The plasma frequency is 2.49 eV along b, 2.19 at 18° from the normal to the bc plane and 1.97 at 18° from c, with a root mean square of 2.23. On their own k-mesh, these sums have 0.37 states per eV and atom at the Fermi level.", "The resistivity times λ is 35.0 × 10⁻¹⁶ Ω m² along b, 44.2 at 9° from the normal to the bc plane and 49.9 at 9° from c, with a harmonic mean of 42.1."]}, "run_times": {"this_property": ["r²SCAN single point with band energies, 11 runs (7 atoms, 240 k-points): from 11 s (bands at 264 k-points) to 32 s (bands at 1,848 k-points) on 16 vCPUs (AMD EPYC), summing to 3.7 min.", "BoltzTraP2, band interpolation and Boltzmann transport, 4 runs (7 atoms, 5 bands): from 2 s (119 irreducible k-points) to 18 s (1,990 irreducible k-points) on 4 vCPUs (AMD EPYC), summing to 26 s.", "BoltzTraP2, band interpolation and Boltzmann transport (7 atoms, 5 bands, 5,545 irreducible k-points): 70 s on 32 vCPUs (Intel Xeon).", "Together these used 99 vCPU-minutes."]}}